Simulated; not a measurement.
{"formula": "Li2MnF6", "space_group": "P-3m1", "property": "lattice thermal conductivity", "of": {"temperature_K": 300}, "method": {"name": "the phonons' Boltzmann equation with three-phonon, four-phonon and isotope scattering but none by spins, and wave-like tunnelling between branches, on forces from r²SCAN+U", "program": "The DFT code, phono3py 4.13 and FourPhonon 1.3, with our own scripts for the force constants", "known_error": "In our tests near 300 K, some in PBEsol, crystals that were too anharmonic for this method or had imaginary modes came out at 0.3 to 4 times the measured value."}, "notes": ["The crystal is taken as perfectly ordered, and any mixing of its elements on one kind of site, as in a solid solution, would usually lower the conductivity, and greatly if their masses differ widely.", "The forces are those of the ferromagnetic state that was calculated, at 0 K. Heat that the spins carry is left out, and so is their scattering of phonons. That scattering would lower the lattice's part, above all where the spins are disordered. In our test at 300 K, MnF₂, MnO and MnTe, and NiO and Fe₂O₃ with a U, came out at 0.7 to 1.4 times their measured conductivities, but Cr₂O₃ at 3.4 times.", "An element's sites are numbered in the order in which the structure lists them.", "Wavevectors q are in the reciprocal axes of the conventional cell.", "The remaining notes are on the crystal's structure and ground state.", "In our tests on five chlorides and bromides, the gap in r²SCAN with a U was up to 1.5 eV too narrow. We have tested no fluoride, whose gap may be several eV too narrow.", "r²SCAN+U can choose the wrong magnetic order, or give one to a crystal that really has none."], "caution": "Some of these results are doubtful; see the notes after them.", "structure": {"cell": {"a": 8.462, "c": 4.376}, "sites": [["Li", "6g", 0.3429, 0, 0], ["Mn", "1a", 0, 0, 0], ["Mn", "2d", "1/3", "2/3", 0.492], ["F", "6i", 0.105, 0.895, 0.2182], ["F", "6i", 0.232, 0.768, 0.7281], ["F", "6i", 0.4354, 0.5646, 0.2517]], "relaxed_in": "r²SCAN+U (U = 1.7 eV on Mn)", "starting_structure": "a calculated one from the Materials Project"}, "values": {"conductivity_W_per_m_K": null}, "ground_state": {"method": "r²SCAN+U", "program": "dft", "energy_above_hull_meV_per_atom": 32, "magnetic_order": "ferromagnetic", "kind_of_order_is_decided_in_this_method": false}, "notes_on_the_results": {"notes": ["The conductivity isn't settled, since at 300 K the calculated widths of its phonons are on average 8.6% of their frequencies, and we trust this perturbation theory only up to 8%. Without four-phonon scattering, whose calculated rates are unsure once they are so high, the mean width would be 5.6%. The fitted force constants give no imaginary phonon.", "The solution itself came to 1.68 W/(m K), as a mean over directions. That and the figures below may be far off, and count as no values. In our tests, crystals that were too anharmonic mostly came out at 0.4 to 0.9 times their measured conductivities, but CuI at 4 times. The force constants were fitted to the forces in 52 randomly displaced supercells, with Born charges found by perturbation theory with PBEsol+U, on the crystal as relaxed in that, with a U of 3.9 eV on Mn.", "By direction, the solution came to 1.57 W/(m K) in the plane of a and b, and 1.91 along c.", "The heat capacity is 3.26 MJ/(m³ K). In displacements as large as classical thermal motion's, the cubic forces are 17% of the harmonic ones. The strongest bonds set that figure, which says little of a loosely held atom. Over all the modes, most of which carry little heat, the phonons' widths are on average 8.6% of their frequencies, and would be 5.6% without four-phonon scattering. Four-phonon collisions make 16% of the scattering of those that carry the heat.", "Half of the heat is carried by phonons below 64 cm⁻¹, and nine tenths below 264, in a spectrum that reaches 710. Half is carried by free paths of over 5.7 nm, in modes that hold 0.96% of the heat capacity. Half is carried by phonons that are faster than 2.9 km/s, and half by those that live longer than 2.2 ps. These medians follow whichever modes still carry the heat, so more scattering can raise them.", "By frequency, in steps of 100 cm⁻¹ from zero, the shares of the heat are 73, 13, 6, 2, 1 and 1%, with 4% above 600. By branch, counted from the lowest at each wavevector, the first 6 carry 20, 30, 20, 5, 2 and 3%, and the other 75 together 21%.", "These are the 8 modes with the largest shares of the heat on this mesh of 225 wavevectors, each with its number of equivalent wavevectors, its frequency, speed and lifetime, and their joint share: branch 3 at q = (1/5, 0, 0), ×6, 51 cm⁻¹, 5.4 km/s, 3.1 ps, 6.1%; branch 2 at q = (0, 1/5, 1/9), ×6, 41 cm⁻¹, 3.1 km/s, 10 ps, 6.1%; branch 1 at q = (0, 1/5, 1/9), ×6, 40 cm⁻¹, 3.1 km/s, 8.3 ps, 4.8%; branch 2 at q = (1/5, 0, 0), ×6, 31 cm⁻¹, 3.4 km/s, 5.9 ps, 4.6%; branch 2 at q = (1/5, 0, 1/9), ×6, 41 cm⁻¹, 3.2 km/s, 7.0 ps, 4.1%; branch 3 at q = (0, 0, 1/9), ×2, 45 cm⁻¹, 5.0 km/s, 5.8 ps, 3.3%; branch 3 at q = (1/5, 0, 1/9), ×6, 64 cm⁻¹, 4.8 km/s, 2.3 ps, 3.0%; branch 1 at q = (1/5, 0, 0), ×6, 27 cm⁻¹, 2.9 km/s, 4.0 ps, 2.3%. The modes nearest Γ also stand for the longer waves that the mesh misses, so their shares, and those of the lowest frequencies, depend on the mesh. The four-phonon rates are sampled at random, so the lifetime and share of a mode that is scattered mostly that way can be far off.", "It would be 14% higher without four-phonon scattering, the same with one isotope of each element, and the same by relaxation times, which treat every collision as resisting the flow. Tunnelling between modes gives 35% of it, or 0.60 W/(m K), which is left out of the shares of the heat above. Our own correction for the longest sound waves, which phono3py's mesh samples poorly, gives 10% of the conductivity. In grains of 100 nm, whose walls scatter every phonon, it is 1.57 W/(m K), or 93% as much. That includes 0.60 W/(m K) of tunnelling, which was calculated again with the walls' scattering added to the modes' widths. Of the heat in those grains, tunnelling aside, half is carried below 74 cm⁻¹ and nine tenths below 287, and the lowest three branches carry 66%. With tunnelling, the conductivity within such a grain is 1.47 W/(m K) along a, 1.47 along b and 1.77 along c. Tunnelling isn't calculated again for the mean values without four-phonon scattering and with one isotope of each element, but is held at 0.60 W/(m K).", "By the fitted force constants, the lowest optical mode at Γ is 96 cm⁻¹, moving the atoms mostly along c, with 57% of its kinetic energy on F (36% on F1 and 11% on F3) and 42% on Mn (33% on Mn1); and the lowest mode of the waves that double the cell, at M, is 60 cm⁻¹, moving the atoms mostly along c, with 65% of its kinetic energy on F (28% on F2 and 28% on F3) and 26% on Mn (26% on Mn2). A mode can be low because its atoms are heavy, so these shares needn't show which atom is held most loosely.", "At 300 K its phonons are strongly damped. Heat then also shifts their frequencies, which is left out, and can change the value by a third or more.", "A separate calculation of its harmonic spectrum, by frozen waves, found no imaginary mode at its own wavevectors.", "The remaining notes are on the crystal's structure and ground state.", "The crystal lies 32 meV per atom above another structure of this formula, one from the Materials Project in space group P4_2/mnm.", "The magnetic order is undecided, since the lowest states are too close to rank with confidence.", "The gap depends on the order: in r²SCAN+U and on the same k-points, another state, with opposed spins and no net moment, has a gap that is 0.21 eV wider."]}, "run_times": {"this_property": ["Drawing of randomly displaced supercells: 3 s on 4 vCPUs (AMD EPYC).", "r²SCAN+U single point, 56 runs (spin-polarised): from 12 s (81 atoms, 4 k-points) to 50 s (135 atoms, 2×2×2 k-mesh) on 16 vCPUs, summing to 23 min.", "PBEsol+U single point (27 atoms, 36 k-points, spin-polarised): 22 s on 4 vCPUs (AMD EPYC).", "PBEsol+U single point (27 atoms, 180 k-points, spin-polarised): 10 s on 16 vCPUs (AMD EPYC).", "PBEsol+U relaxation (27 atoms, 36 k-points, spin-polarised, 6 steps): 11 s on 16 vCPUs (AMD EPYC).", "PBEsol+U single point with band energies, 2 runs (27 atoms, 180 k-points, spin-polarised): 13 s (bands at 25 k-points) and 18 s (bands at 66 k-points) on 16 vCPUs (AMD EPYC).", "PBEsol+U DFPT permittivity and Born charges with their ground state (27 atoms, 72 k-points, further k-points of its own for the field's response, spin-polarised): 49 s on 16 vCPUs (AMD EPYC).", "phono3py and FourPhonon, phonon Boltzmann transport with three-phonon scattering and randomly sampled four-phonon processes, after a fit of force constants to given forces (27 atoms, 225 three-phonon q-points): 3.8 min on 16 vCPUs (Intel Xeon).", "Together these used 7.6 vCPU-hours."]}}